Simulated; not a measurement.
{"formula": "Ti4WPd3", "space_group": "P4/mmm", "property": "plasma frequency and Fermi velocity", "method": {"name": "r²SCAN", "program": "The DFT code and BoltzTraP2 26.3.1", "known_error": "In our tests on 28 metals, its plasma frequencies missed the measured ones by 13% in the median and were mostly too high, most of all in the magnets Fe and FeSn, at 1.7 and 2.6 times the measured."}, "notes": ["BoltzTraP2 interpolated the bands from 396 irreducible k-points. The sums over the Fermi surface are at 300 K, without spin–orbit coupling. The plasma frequency is Drude's, unscreened. All electrons are taken to have one mean free path λ, which isn't calculated. Correlations that make electrons heavier are left out.", "These are the figures of the magnetic order that is given, and can change much with that order.", "The remaining notes are on the crystal's structure and ground state.", "r²SCAN can give a metal moments that are too large, or that the real one lacks, and can choose the wrong order."], "values": {"plasma_frequency_eV": 3.86, "rms_fermi_velocity_1e5_m_per_s": 3.32, "resistivity_times_mean_free_path_1e-16_ohm_m2": 11.9, "lowest_plasma_frequency_eV": 2.68, "highest_plasma_frequency_eV": 4.33, "resistivity_times_mean_free_path_along_best_axis_1e-16_ohm_m2": 9.56, "resistivity_times_mean_free_path_along_worst_axis_1e-16_ohm_m2": 23.0}, "structure": {"cell": {"a": 3.088, "c": 13.266}, "sites": [["Ti", "2g", 0, 0, 0.1174], ["Ti", "2g", 0, 0, 0.3722], ["W", "1c", 0.5, 0.5, 0], ["Pd", "1d", 0.5, 0.5, 0.5], ["Pd", "2h", 0.5, 0.5, 0.2424]], "relaxed_in": "r²SCAN", "starting_structure": "a calculated one from the Alexandria database"}, "ground_state": {"method": "r²SCAN", "program": "dft", "energy_above_hull_meV_per_atom": 53, "magnetic_order": "antiferromagnetic"}, "notes_on_the_results": {"notes": ["The plasma frequency is 4.33 eV in the ab plane and 2.68 along c, with a root mean square of 3.86. On their own k-mesh, these sums have 0.82 states per eV and atom at the Fermi level.", "The resistivity times λ is 9.56 × 10⁻¹⁶ Ω m² in the ab plane and 23.0 along c, with a harmonic mean of 11.9."]}, "run_times": {"this_property": ["r²SCAN single point with band energies, 5 runs (8 atoms, 676 k-points, spin-polarised): from 23 s (bands at 180 k-points) to 47 s (bands at 396 k-points) on 16 vCPUs (AMD EPYC), summing to 3.0 min.", "BoltzTraP2, band interpolation and Boltzmann transport, 3 runs (8 atoms): from 8 s (16 bands, 77 irreducible k-points) to 11 s (18 bands, 396 irreducible k-points) on 4 vCPUs (AMD EPYC), summing to 27 s.", "Together these used 51 vCPU-minutes."]}}